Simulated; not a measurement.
{"formula": "CdGeAsP", "space_group": "I2_12_12_1", "property": "Bader charges", "method": {"name": "r²SCAN, with Bader's analysis of the density", "program": "our DFT code", "known_error": "In our tests on over 100 crystals, our DFT code's and VASP's mean charges of an element differed by 0.01 e in the median, and by about 0.3 e at most, in perchlorates, where our DFT code's match a calculation with all the electrons."}, "notes": ["A Bader charge is not an oxidation state: in a salt it's usually smaller, and in an alloy it also counts how the atoms share the space.", "Our own script averages the atoms' charges, and gives any maximum of the density on a bond between two like atoms of a non-metal or metalloid to those atoms."], "structure": {"cell": {"a": 5.822, "b": 5.905, "c": 11.08}, "sites": [["Cd", "4c", 0, 0.25, 0.1162], ["Ge", "4c", 0, 0.25, 0.622], ["As", "4a", 0.2748, 0, 0.25], ["P", "4b", 0.25, 0.5369, 0]], "relaxed_in": "r²SCAN", "starting_structure": "a calculated one from the Materials Project"}, "values": {"mean_charges_e": {"Cd": 0.6, "Ge": 0.66, "As": -0.55, "P": -0.71}, "mean_basin_volumes_Å3": {"Cd": 22.1, "Ge": 18.2, "As": 28.4, "P": 26.5}}, "ground_state": {"method": "r²SCAN", "program": "our DFT code", "energy_above_hull_meV_per_atom": 6, "magnetic_order": "none"}, "notes_on_the_results": {"notes": ["The remaining notes are on the crystal's structure and ground state.", "At its size, the gap in r²SCAN is typically 20 to 40% too narrow, by our tests, and can be under half the real one."]}, "run_times": {"this_property": ["Our DFT code, r²SCAN single point with Bader charges (8 atoms, 200 k-points): 20 s on 4 vCPUs (Intel Xeon)."]}}